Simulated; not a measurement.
{"fragment": "CH3CH2OH", "formula": "C2H6O", "face": "Co(0001)", "about": "Part of a network of reactions for the thermal atomic layer deposition of Co on itself. The slab was cut from the crystal at rev-vdW-DF2's lattice (a = 2.478, c = 4.003 Å), and is 6.0 Å thick, with its lowest 50% of atoms held. It's a magnet in rev-vdW-DF2, with up to 1.7 μB on an atom, and the learned potentials that proposed its structures take no spin. In rev-vdW-DF2's tests of this slab with Cl, CO and an adatom, a finer k-mesh than the energies' moved an energy of adsorption by up to 0.02 eV (1.2%), a wider cell (where the site was the same) by 0.01 eV (0.7%), and more held layers by 0.02 eV (0.9%), where the percentages are of those energies' mean size. r²SCAN+rVV10 makes the clean slab a stronger magnet than rev-vdW-DF2 does (1.80 μB an atom against 1.67), and can stand apart on it: counted from CH₄ and H₂, it puts a C atom 0.67 eV higher, against at most 0.13 on the pure metals without spin.", "method": "Plane-wave PAW DFT. rev-vdW-DF2 made the structures and vibrations, from starts that learned potentials proposed, and r²SCAN+rVV10, optB88-vdW and RPBE are single points on those structures. optB88-vdW is close kin to rev-vdW-DF2, so their agreement shows little, and RPBE has no dispersion, so it binds large fragments too weakly. A star marks what is adsorbed. Each fragment is alone in its cell on a clean face, where a film that grows is crowded and rough. Energies are electronic, with no zero-point energy unless they say so. The slab is Co64, with its lowest 32 atoms held, in a cell of 0.85 nm² by 25 Å, with a dipole correction. Its k-mesh is 2×2 shifted for structures and 3×3 shifted for energies, which are extrapolated from a Gaussian smearing of 0.2 eV. Each energy had a search for lower electronic states. rev-vdW-DF2's also tested for a magnet, and the other methods have spin only where it found one. Free molecules and solids were relaxed in rev-vdW-DF2 too, in cells and meshes of their own, and each method has one cutoff for them and the slab. Atoms count as bonded within 1.22 times the sum of their covalent radii plus 0.1 Å, and hollows of different stacking aren't told apart. Wavenumbers are with the slab held still, so by the reduced mass the stretch of a bond to one of its atoms is too low, by up to about half where that atom is much the lighter.", "search": "The learned potential PET-MAD relaxed 112 starts, which were made by docking it at random sites. It then tried 64 changes to the lowest. Another learned potential relaxed 144 more starts. DFT relaxed 5 of the proposed structures.", "known_errors": ["Against 9 binding energies of H, O and small molecules on Ru, Rh and Ir, derived from measurements, the mean absolute error was 0.33 eV (29% of the mean size) in rev-vdW-DF2, 0.49 (43%) in r²SCAN+rVV10, 0.33 (29%) in optB88-vdW and 0.29 (25%) in RPBE. In rev-vdW-DF2, all of them were too strong. RPBE's error is mostly that of NH₃ and two alkanes, which it binds too weakly or not at all. In rev-vdW-DF2, 7 differences between them of over 0.2 eV (0.61 on average) were 25% off, and 100% had the right sign. So rev-vdW-DF2 missed our pass mark (0.2 eV and 25%, with differences under 50% off and 85% right in sign). Trends between faces are barely tested. No measured case had a halogen, a precursor or a large ligand, or was on Mo or a compound.", "A random 75 early fragments were searched again, about three times as hard and from another seed. In rev-vdW-DF2 that found a state over 0.1 eV lower (3% of a mean formation energy) in 6 of them, by at most 0.8 eV. The larger ones among them had had about 50 to 65 starts on PET-MAD, where later ones have 112."], "adsorption_energy_eV": {"reaction": "CH3CH2OH(g) → CH3CH2OH*", "rev-vdW-DF2": -0.64, "r²SCAN+rVV10": -0.78, "optB88-vdW": -0.7, "RPBE": 0.07, "range": "0.85 eV, 155% of their mean size (0.14 eV without RPBE)", "signs": "differ, but only by RPBE's"}, "formation_energy_eV": {"reaction": "2 CH4(g) + H2O(g) → CH3CH2OH* + 2 H2(g)", "rev-vdW-DF2": 1.03, "r²SCAN+rVV10": 1.06, "optB88-vdW": 0.95, "RPBE": 2.0, "range": "1.05 eV, 83% of their mean size (0.11 eV without RPBE)", "signs": "agree"}, "desorption": {"about": "Whole, by detailed balance with an ideal gas, assuming that every collision sticks with no barrier, on 15 sites a nm². It may react sooner. The adsorbate's atoms vibrate harmonically on a rigid slab, with imaginary modes and those under 50 cm⁻¹ raised to that, which understates the entropy of what is loosely bound.", "°C": [200, 300, 400], "rev-vdW-DF2_zero_point_change_on_adsorbing_eV": 0.03, "free_energy_of_adsorption_at_10_Pa_eV": {"rev-vdW-DF2": [0.56, 0.8, 1.03], "r²SCAN+rVV10": [0.41, 0.65, 0.89], "optB88-vdW": [0.5, 0.73, 0.97]}, "log10_rate_constant_per_s": {"rev-vdW-DF2": [10.0, 11.0, 11.7], "r²SCAN+rVV10": [8.5, 9.8, 10.6], "optB88-vdW": [9.4, 10.5, 11.2], "range": [1.5, 1.2, 1.1]}, "unbound_at_this_structure_or_too_weakly_bound_for_a_rate_in": ["RPBE"]}, "in_rev-vdW-DF2": {"bonded": "O to 1 Co", "bonds_to_the_slab_Å": {"O8–Co(s)": [2.14]}, "own_bonds_Å": {"C1–H2": 1.1, "C1–H3": 1.1, "C1–H4": 1.1, "C1–C5": 1.51, "C5–H6": 1.1, "C5–H7": 1.1, "C5–O8": 1.46, "O8–H9": 0.98}, "bader_charge_e": -0.0, "bader_charges_e": {"C1": 0.02, "H2": -0.01, "H3": 0.01, "H4": 0.01, "C5": 0.45, "H6": 0.01, "H7": 0.03, "O8": -1.07, "H9": 0.55}, "work_function_eV": {"clean": 5.21, "with_it": 4.1}, "d_band_centre_of_the_bonded_atoms_when_clean_eV": -1.39, "moment_of_the_cell_μB": {"clean": 106.89, "with_it": 106.75}, "largest_move_of_a_slab_atom_Å": 0.11, "wavenumbers_cm-1": "47 62 72 88 144 199 279 345 425 774 840 1002 1031 1091 1221 1296 1347 1364 1421 1429 1448 2906 2933 2965 2986 3005 3581", "poses_and_their_eV_above_it_on_the_structures_mesh": [["O to 1 Co", 0.0], ["O to 1 Co", 0.02]], "structure_Å": "C1 0.00 0.00 3.51; H2 0.82 0.59 3.95; H3 -0.28 -0.78 4.23; H4 0.38 -0.49 2.60; C5 -1.20 0.86 3.20; H6 -1.62 1.33 4.10; H7 -2.01 0.28 2.71; O8 -0.90 1.92 2.24; H9 -0.10 2.40 2.53; Co(s) -0.87 1.77 0.11"}, "run_times": ["a search for a fragment's poses with the learned potential PET-MAD (73 atoms): 787 s on 16 vCPUs (Intel Xeon).", "relaxations with a learned potential, and not DFT (73 atoms): 23 s on one shared H100.", "rev-vdW-DF2 relaxation of a slab, 6 runs (64 to 73 atoms): 82 to 916 s each on 16 vCPUs (AMD EPYC, Intel Xeon).", "rev-vdW-DF2 single point on a slab, with a search for lower electronic states, 3 runs (64 to 73 atoms): 125 to 431 s each on 16 vCPUs (AMD EPYC, Intel Xeon).", "r²SCAN+rVV10 single point on a slab, with a search for lower electronic states, 2 runs (64 to 73 atoms): 301 to 578 s each on 16 vCPUs (AMD EPYC, Intel Xeon).", "optB88-vdW single point on a slab, with a search for lower electronic states, 2 runs (64 to 73 atoms): 136 to 209 s each on 16 vCPUs (AMD EPYC).", "RPBE single point on a slab, with a search for lower electronic states, 2 runs (64 to 73 atoms): 103 to 176 s each on 16 vCPUs (AMD EPYC, Intel Xeon).", "rev-vdW-DF2 force constants of an adsorbate by finite differences in the DFT code, 2 runs (73 atoms): 854 to 873 s each on 16 vCPUs (Intel Xeon)."]}